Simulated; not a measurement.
{"formula": "Sr4Al3Si", "space_group": "Pmm2", "property": "relaxed structure and formation energy", "method": {"name": "r²SCAN", "program": "dft", "known_error": "On alloys and other crystals with few anions or none in our tests, it missed measured formation enthalpies by 0.05 eV per atom and volumes by 1.5% on average. Its competing phases and elements may have used any of our builds. Put on one zero, their energies agreed within 0.13 meV per atom in nine of ten, but about one magnetic run in fifty ended in another state."}, "notes": ["A learned potential took the relaxation's first steps, and DFT finished it. No distortion of lower symmetry was looked for, except any that an order of spins or orbitals brings, so the crystal may be unstable against one.", "The hull is built from a list of measured and predicted phases of these elements, in the same method. Most of those were relaxed by a learned potential and then loosely by DFT, which in a few left the potential's cell as it was.", "The states at the Fermi level are averaged over about 0.1 eV.", "A label such as Sr1 counts that element's sites, in the structure's order.", "The formation energy is relative to fcc Sr (ferromagnetic in r²SCAN, unlike the real metal; the moments lower that metal by about 8 meV per Sr atom), fcc Al and diamond Si.", "Our list of phases has no other structure of this formula, so none was compared."], "caution": "Some of these results are doubtful; see the notes after them.", "structure": {"cell": {"a": 4.411, "b": 4.824, "c": 12.085}, "sites": [["Sr", "1a", 0, 0, 0], ["Sr", "1b", 0, 0.5, 0.4965], ["Sr", "1c", 0.5, 0, 0.2761], ["Sr", "1d", 0.5, 0.5, 0.7891], ["Al", "1a", 0, 0, 0.7007], ["Al", "1b", 0, 0.5, 0.1943], ["Al", "1c", 0.5, 0, 0.5836], ["Si", "1d", 0.5, 0.5, 0.0752]], "relaxed_in": "r²SCAN", "before_relaxation": {"source": "a calculated one from the Alexandria database", "space_group": "Pmm2", "cell": {"a": 4.335, "b": 4.852, "c": 12.164}, "sites": [["Sr", "1a", 0, 0, 0], ["Sr", "1b", 0, 0.5, 0.4944], ["Sr", "1c", 0.5, 0, 0.2765], ["Sr", "1d", 0.5, 0.5, 0.7897], ["Al", "1a", 0, 0, 0.7046], ["Al", "1b", 0, 0.5, 0.1934], ["Al", "1c", 0.5, 0, 0.5776], ["Si", "1d", 0.5, 0.5, 0.0746]]}}, "values": {"formation_energy_eV_per_atom": -0.305, "energy_above_hull_meV_per_atom": 51, "cohesive_energy_eV_per_atom": 3.13, "band_gap_eV": 0.0, "states_at_fermi_level_per_eV_per_atom": 0.68, "unenhanced_sommerfeld_coefficient_mJ_per_K2_per_mol_of_atoms": 1.61, "density_g_per_cm3": 2.97, "volume_Å3_per_atom": 32.14, "magnetic_order": "ferromagnetic", "kind_of_order_is_decided_in_this_method": false, "net_moment_μB_per_formula_unit": 0.47, "dimensions_of_bonding": 3, "is_polar": true, "nearest_neighbours_Å": {"Al–Al": 2.62, "Al–Si": 2.63, "Sr–Al": 3.37}, "neighbours": {"Sr1": "3 Al (2 at 3.37 and 1 at 3.62 Å), 4 Si at 3.39 Å and 6 Sr (2 at 4.00 and 4 at 4.14 Å)", "Sr2": "7 Al (4 at 3.43, 2 at 3.45 and 1 at 3.65 Å) and 6 Sr (2 at 4.17 and 4 at 4.22 Å)", "Sr3": "5 Al (4 at 3.41 and 1 at 3.72 Å), 2 Si at 3.42 Å and 6 Sr (2 at 4.00 and 4 at 4.22 Å)", "Sr4": "6 Al (4 at 3.44 and 2 at 3.46 Å), 1 Si at 3.46 Å and 6 Sr (4 at 4.14 and 2 at 4.17 Å)", "Al1 and Al3": "2 Al at 2.62 Å (115° apart) and 7 Sr at 3.43 to 3.72 Å", "Al2": "2 Si at 2.63 Å (114° apart) and 7 Sr (2 at 3.37, 4 at 3.41 and 1 at 3.65 Å)", "Si": "2 Al at 2.63 Å (114° apart) and 7 Sr (4 at 3.39, 2 at 3.42 and 1 at 3.46 Å)"}, "lowest_mixture_of_other_formulas": [{"formula": "Sr7Al10", "space_group": "R-3m", "share_of_atoms": 0.62, "formation_energy_eV_per_atom": -0.29, "structure_is_by_analogy": true}, {"formula": "Sr2Si", "space_group": "Pnma", "share_of_atoms": 0.344, "formation_energy_eV_per_atom": -0.463, "structure_is_from": "the Materials Project"}, {"formula": "Sr3Al2Si2", "space_group": "Immm", "share_of_atoms": 0.036, "formation_energy_eV_per_atom": -0.483, "structure_is_from": "the Materials Project"}], "energy_above_that_mixture_meV_per_atom": 51}, "notes_on_the_results": {"notes": ["The relaxed crystal is itself among the listed phases, one from Alexandria.", "The magnetic order is undecided, since no order with opposed spins was tried. DFT often gives a metal weak moments that the real one lacks, so this one's may not be real."]}, "run_times": {"relaxation_and_ground_state": ["The learned potential PET-MAD, first guess at the structure, which DFT may not use (8 atoms): 17 s on 4 vCPUs (Intel Xeon).", "r²SCAN single point, 5 runs (8 atoms): from 19 s (120 k-points, light settings) to 40 s (120 k-points, spin-polarised, light settings) on 4 vCPUs (Intel Xeon), summing to 2.7 min.", "r²SCAN single point (8 atoms, 336 k-points, spin-polarised): 17 s on 16 vCPUs (AMD EPYC).", "r²SCAN relaxation (8 atoms, 168 k-points, spin-polarised, 6 steps): 20 s on 16 vCPUs (AMD EPYC).", "r²SCAN single point with band energies (8 atoms, 336 k-points, bands at 177 k-points, spin-polarised): 20 s on 16 vCPUs (AMD EPYC).", "Together these used 27 vCPU-minutes."]}}